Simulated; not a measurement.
{"property": "adsorption energy", "adsorbate": "SiCl2", "adsorbate_name": "silicon dichloride", "adsorbate_formula": "Cl2Si", "surface": "amorphous SiO₂ with 4.1 OH per nm²", "series": ["Adsorption of SiCl2 on hydroxylated amorphous oxides, changing the oxide", "Adsorption of SiCl2 on hydroxylated SiO₂, changing its form and face", "Adsorption of SiCl2 on the metals, nitrides and oxides that meet in selective deposition, changing the surface"], "definition": "The energy of the slab with one adsorbate, less those of the relaxed clean slab and the free adsorbate, so that a negative one means binding. It has no zero-point, thermal or spin–orbit term.", "method": "Plane-wave PAW DFT, with a dipole correction and Gaussian smearing of 0.01 eV, extrapolated to none. r²SCAN+rVV10 relaxed the slabs at a cutoff of 570 eV with the Γ point. rev-vdW-DF2, RPBE-D3, HSE06-D3 and ωB97M-V are self-consistent single points on those structures, at 510 eV (570 for ωB97M-V). D3 is the dftd3 library's, with zero damping for RPBE and Becke–Johnson damping for HSE06. The free adsorbate is in a box, at Γ. The DFT code's cutoffs are the middle of a smooth edge, and its single points have its search for lower electronic states. The slab's runs have no spin, and that with the adsorbate was tested for a magnetic state.", "slab": "The slab was cut from a glass that the learned potential PET-MAD-S 1.6 quenched from the melt, and that r²SCAN+rVV10 relaxed to zero stress. Its lower part is held, and the cut bonds there are capped with H or OH. That potential chose which silanols to condense, and annealed the top, and r²SCAN+rVV10 then chose among several forms. Its cell has 60 O, 29 Si and 12 H, and one adsorbate on one side, which is 0.69 per nm².", "search": "The learned potential PET-MAD with D3 proposed poses from 80 starts and 24 further moves, and a second search proposed other sites for a product. DFT took a few steps in 13 trials, and went on to relax 6. The search was for the whole molecule, and didn't look for its reactions, whose products may lie much lower. Starts were put in contact, so a barrier may lie between the gas and a structure here.", "known_errors": "Against 14 measured energies of small molecules on hydroxylated silica, r²SCAN+rVV10 failed our check. It missed them by 0.51 eV on average (95% of their mean), mostly binding too strongly, and changes between like cases by 0.30 eV (326%). The other methods' errors in the energies were 83% in rev-vdW-DF2, 78% in RPBE-D3, 101% in HSE06-D3 and 93% in ωB97M-V. All but one of those cases set a powder against the best site of a small patch of glass, which has deep hollows and strained Si. They leave out additions across a Si–O bond, by a rule made after the first results. On quartz, the one crystal, r²SCAN+rVV10's error was 5%. None of those adsorbates had Cl or Si. In 76 adsorptions of molecules on silicon and, less often, its oxide and nitride, mostly weak ones, the mean differences from our values corrected to CCSD(T) were 8% (0.05 eV) for r²SCAN+rVV10, 10% for rev-vdW-DF2, 12% for ωB97M-V, 15% for RPBE-D3 and 17% for HSE06-D3. In 70 random cases, two searches that were at least as thorough as this one differed by over 0.05 eV in five (by up to 1.2 eV, or about 50%), and in a sixth only one of them found a minimum with the molecule whole. So a lower structure is missed in a few per cent or more. In 25 cases, 1.3 to 2 times the area moved the energy by 0.02 eV on average (1%), and 0.19 at most. In 27 cases on nine crystalline faces, a slab half as thick again moved it by 0.01 eV on average (1%) and 0.08 at most, but on rutile TiO₂(110) the thickness moved it by up to 0.3 eV (12%). ", "notes": ["This is one patch of 1.5 nm² of one glass, whose sites differ from each other and from other patches'. It has strained small rings, and hollows about 5 Å deep.", "The energies here count from a higher, metastable form."], "adsorption_energy_eV": {"r²SCAN+rVV10": -1.04, "rev-vdW-DF2": -0.89, "RPBE-D3": -0.77, "HSE06-D3": -1.07, "ωB97M-V": -0.93}, "agreement": "The 5 functionals agree on the sign. They span 0.30 eV, or 29% of r²SCAN+rVV10's value.", "lower_product_from_another_start": {"about": "So in r²SCAN+rVV10 the whole adsorbate is at best metastable. The barrier to this wasn't calculated and may be high, and other products may lie lower.", "binding": "Its Si is bonded to 1 O and 1 Si of the surface. It has gone into one of the slab's bonds. Within the slab 1 Si–O bond opened.", "energy_from_the_same_zero_eV": {"r²SCAN+rVV10": -2.11, "rev-vdW-DF2": -1.71, "RPBE-D3": -1.7, "HSE06-D3": -2.18, "ωB97M-V": -1.84}}, "in_r²SCAN+rVV10": {"geometry": {"about": "A bond here is a distance within 0.4 Å of the sum of two covalent radii, or 0.3 Å with H.", "binding": "Its Si is bonded to 1 O of the surface. It accepts 3 hydrogen bonds.", "bonds_to_the_surface": {"adsorbate Si (which had bonds to 2 Cl) to surface O (which had bonds to 1 H and 1 Si)": {"ang": [1.91], "bond_index_ICOBI": [0.5]}}, "hydrogen_bonds_ang": [{"surface O–H···Cl": 2.29}, {"surface O–H···Cl": 2.32}, {"surface O–H···Cl": 2.36}], "height_of_its_lowest_Cl_over_the_outermost_O_ang": 1.61, "its_most_changed_bonds_free_and_adsorbed_ang": {"Si–Cl": [[2.079, 2.211], [2.08, 2.156]]}, "angles_free_and_adsorbed_deg": {"at its bonded Si": [[101.5], [96.7]]}, "largest_move_in_the_slab_but_for_H_ang": {"O": 0.49}, "shortest_distance_to_its_periodic_images_ang": 9.29}, "parts_of_the_energy_eV": {"straining_the_slab": 0.51, "straining_the_adsorbate": 0.17, "joining_the_two_in_those_shapes": -1.72}, "rVV10's_term_within_the_whole_eV": -0.19, "bader_charges_e": {"net_on_the_adsorbate's_atoms": 0.06, "at_its_closest_bonds_before_and_after": {"adsorbate Si (which had bonds to 2 Cl)": [1.51, 1.59], "surface O (which had bonds to 1 H and 1 Si)": [-1.49, -1.58]}}, "dipole_of_the_free_adsorbate_debye": 0.78, "shift_of_the_vacuum_level_on_adsorption_eV": 0.51, "vibrations": {"about": "Harmonic and unscaled. The slab is fixed but for atoms bonded to the adsorbate (unless 6.5 or more times as heavy as their partner), so some modes are partly the slab's. The zero-point change is with all of it fixed. The adsorbed list has only modes with over 12% of their kinetic energy on the adsorbate, so it may lack the Si–O stretching against the surface, in which mostly the slab's lighter atom moves. Modes against the surface are rough, and those under 100 cm⁻¹ aren't listed.", "free_per_cm": [509, 504, 197], "adsorbed_per_cm": [444, 388, 331, 285, 199, 134, 102], "change_of_zero_point_energy_on_adsorption_eV": 0.04}, "other_relaxed_structures": [{"binding": "Its Si is bonded to 1 O of the surface. It accepts 1 hydrogen bond.", "closest_bonds": ["adsorbate Si (which had bonds to 2 Cl) to surface O (which had bonds to 1 H and 1 Si), 1.97 Å"], "energy_from_the_same_zero_eV": -1.0}, {"binding": "No atom of it is within bonding distance of the surface. It accepts 1 hydrogen bond.", "energy_from_the_same_zero_eV": -0.64}], "structure": {"about": "In Å, from the slab's nearest atom, with z along the outward normal.", "cell_ang": [[12.048, 0.0, 0.0], [-0.184, 12.041, 0.0], [0.0, 0.0, 32.0]], "adsorbate": ["Si 0.39 -0.42 1.82", "Cl 2.50 0.22 1.61", "Cl -0.38 1.48 2.49"], "nearest_atoms_of_the_slab": ["O 0.00 0.00 0.00", "H 0.14 2.62 0.57", "H 3.59 -1.42 0.38", "H 3.43 2.00 0.36", "H 0.17 1.00 -0.26", "O 0.40 2.39 -0.34", "Si -0.04 -1.03 -1.28", "O 3.98 2.29 -0.38", "O 3.78 -2.11 -0.26", "O 1.29 -1.95 -1.24", "O -1.26 -2.06 -1.13"]}}, "orbital_levels_from_the_vacuum_eV": {"about": "A thin slab's edges differ from a thick crystal's, and may be those of either face. An empty level within 1.2 eV of the vacuum is left out.", "r²SCAN+rVV10": {"clean_slab_over_the_whole_zone": {"highest_filled": -8.15, "lowest_empty": -1.94}, "free_adsorbate": {"highest_filled": -6.88, "lowest_empty": -3.58}, "with_the_adsorbate_on_the_mesh": {"highest_filled": -6.57, "lowest_empty": -2.38, "shares_of_those_on_the_adsorbate": [0.89, 0.02]}}, "HSE06": {"clean_slab_over_the_whole_zone": {"highest_filled": -9.09, "lowest_empty": -1.75}, "free_adsorbate": {"highest_filled": -7.41, "lowest_empty": -3.29}, "with_the_adsorbate_on_the_mesh": {"highest_filled": -7.05, "lowest_empty": -2.16, "shares_of_those_on_the_adsorbate": [0.9, 0.01]}}}, "runs_below": "They are those on the slab with its adsorbate, and any that ran out of memory. The references' had like inputs, and are left out with their warnings. The first steps were stopped after six on purpose, which the DFT code can call a failure.", "run_times": ["search for poses with the learned potential PET-MAD-S 1.6.0 and D3 (104 atoms): 624 s on 16 vCPUs (Intel Xeon).", "r²SCAN+rVV10 first steps from several poses in the DFT code, 4 runs (104 atoms): 244 to 266 s each on 8 vCPUs (AMD EPYC, Intel Xeon).", "r²SCAN+rVV10 relaxation, 6 runs (104 atoms): 82 to 226 s each on 8 vCPUs (AMD EPYC).", "relaxations with a learned potential, and not DFT (104 atoms): 37 s on one shared H100.", "r²SCAN+rVV10 forces at displaced structures, for vibrations, in the DFT code (104 atoms): 996 s on 8 vCPUs (AMD EPYC).", "r²SCAN+rVV10 single point, 4 runs (104 atoms): 82 to 246 s each on 8 vCPUs (AMD EPYC).", "rev-vdW-DF2 and RPBE single points, 2 runs (104 atoms): 26 to 44 s each on 8 vCPUs (AMD EPYC).", "HSE06 single point, 2 runs (104 atoms): 15 to 18 s each on one H200.", "ωB97M-V single point, 2 runs (104 atoms): 18 s each on one H200."]}